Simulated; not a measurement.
{"formula": "Zn5SeS4", "space_group": "P3m1", "property": "spin–orbit splittings at the band edges", "method": {"name": "r²SCAN with spin–orbit coupling", "program": "dft", "known_error": "In our tests on 11 semiconductors with no atom heavier than tellurium, r²SCAN's split-off energies were typically 5% under the measured ones (in Carrier and Wei, arXiv:cond-mat/0403409), while its gaps are usually too narrow, and its spin splittings have had only one test against measurement (Sakano et al., arXiv:1205.3005)."}, "notes": ["The bands, and so the gap, were made self-consistent with spin–orbit coupling, with no atom moved.", "The remaining notes are on the crystal's structure and ground state.", "The gap in r²SCAN is typically 20 to 30% too narrow, by our tests."], "caution": "The crystal's structure or ground state is in some doubt; see the notes after the results.", "structure": {"cell": {"a": 3.845, "c": 31.56}, "sites": [["Zn", "1a", 0, 0, 0], ["Zn", "1a", 0, 0, 0.1965], ["Zn", "1a", 0, 0, 0.3933], ["Zn", "1a", 0, 0, 0.59], ["Zn", "1a", 0, 0, 0.7951], ["Zn", "1b", "1/3", "2/3", 0.0982], ["Zn", "1b", "1/3", "2/3", 0.2949], ["Zn", "1b", "1/3", "2/3", 0.4916], ["Zn", "1b", "1/3", "2/3", 0.688], ["Zn", "1b", "1/3", "2/3", 0.8929], ["Se", "1a", 0, 0, 0.7173], ["Se", "1a", 0, 0, 0.9222], ["S", "1a", 0, 0, 0.1224], ["S", "1a", 0, 0, 0.3191], ["S", "1a", 0, 0, 0.5158], ["S", "1b", "1/3", "2/3", 0.024], ["S", "1b", "1/3", "2/3", 0.2208], ["S", "1b", "1/3", "2/3", 0.4175], ["S", "1b", "1/3", "2/3", 0.6142], ["S", "1b", "1/3", "2/3", 0.8191]], "relaxed_in": "r²SCAN", "starting_structure": "a calculated one from the Alexandria database"}, "values": {"r²SCAN_gap_without_the_coupling_eV": 2.17, "r²SCAN_gap_with_the_coupling_eV": 2.06, "valence_top_at": "Γ", "conduction_bottom_at": "Γ", "valence_spin_splitting_meV": 0, "valence_spin_splitting_coefficient_α_eV_Å": "under 0.05", "conduction_spin_splitting_meV": 0, "conduction_spin_splitting_coefficient_α_eV_Å": "under 0.05"}, "ground_state": {"method": "r²SCAN", "program": "dft", "energy_above_hull_meV_per_atom": 11, "magnetic_order": "none"}, "notes_on_the_results": {"notes": ["Without the coupling, neither edge is a threefold level that lies clear of the other bands, so no split-off energy is given.", "Spins at the valence edge: the band's two branches lie within 1 meV of each other. Near Γ they have no splitting that is linear in k, or one with a coefficient under 0.05 eV Å.", "Spins at the conduction edge: the band's two branches lie within 1 meV of each other. Near Γ they have no splitting that is linear in k, or one with a coefficient under 0.05 eV Å.", "The remaining notes are on the crystal's structure and ground state.", "Another structure of this formula, one from the Materials Project in space group I-4m2, lies 5 meV per atom below the crystal."]}, "run_times": {"this_property": ["r²SCAN+SOC single point with band energies (20 atoms, 36 k-points, with a search for the band edges over many further k-points): 59 s on 16 vCPUs (AMD EPYC)."]}}